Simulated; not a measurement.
{"formula": "SrCu2GeS4", "space_group": "P3_221", "property": "doping limits", "method": {"name": "r²SCAN supercells of the charged native defects, at one k-point, corrected for their size, and set against HSE06's band edges", "program": "VASP 6.6.1, with our DFT code for the band edges and the permittivity, and pydefect 0.10.1 for the correction", "known_error": "Where two crystals' limits differed by 0.75 eV or more, the one with the lower value had reached the higher measured carrier density in 26 of 26 p-type pairs, mostly against three oxides, and 36 of 47 n-type ones, and in wide gaps the limits can be too hopeful by 0.7 eV or more."}, "notes": ["The limits are from vacancies of Sr, Cu, Ge and S; interstitial Sr, Cu, Ge and S; the antisites S on Sr, S on Cu, S on Ge, Sr on S, Sr on Cu, Cu on S, Ge on Sr, Ge on Cu, Cu on Sr, Cu on Ge and Ge on S. Of the sites of S, only three were calculated. Net charges are in brackets, with any spin. With its electrons paired, each is taken at its usual charges, or, if it has none, at growing charges of both signs, up to one that is too great for it, and beyond 4 only as far as its ions' full charges lead. Unpaired electrons are tried where one of those states has a level for them. A listed state needn't be the defect's stable one anywhere in the gap, and at a high charge may include carriers that the host traps beside it. The supercell has 72 atoms, and its images lie 10.6 Å apart. There, at one mean-value k-point, away from Γ, VASP relaxed 117 defect structures with PBEsol, and then, with r²SCAN, each defect's best at each charge that it held. A relaxation stops, often at its first step in the second functional, once it is predicted to gain under 4 meV more in the first or 8 meV in the second, and that gain is counted. One that runs out of steps may have up to 50 meV left. The size correction (after Kumagai and Oba) uses a static permittivity of 10.7 to 11.0 by axis.", "A limit is the Fermi level at which the first of these native defects costs nothing, and says nothing of whether a dopant dissolves or is shallow.", "The remaining notes are on the crystal's structure and ground state.", "r²SCAN puts Cu's and Ag's filled d levels too high, so such a compound's gap is typically 0.6 to 1.1 eV too narrow, and can close."], "values": {"host_band_gap_eV": 2.39, "p_type_limit_above_valence_band_eV": -0.22, "n_type_limit_below_conduction_band_eV": 1.13, "growth_for_these_limits": "the best for each doping"}, "structure": {"cell": {"a": 6.138, "c": 15.208}, "sites": [["Sr", "3a", 0.4454, 0, "2/3"], ["Cu", "6c", 0.0752, 0.4237, 0.5782], ["Ge", "3b", 0.2854, 0, "1/6"], ["S", "6c", 0.0371, 0.5277, 0.948], ["S", "6c", 0.1022, 0.7674, 0.5022]], "relaxed_in": "r²SCAN", "starting_structure": "a measured one from the Crystallography Open Database"}, "ground_state": {"method": "r²SCAN", "program": "our DFT code", "energy_above_hull_meV_per_atom": 0, "magnetic_order": "none"}, "notes_on_the_results": {"notes": ["Aligned by the mean electrostatic potential, HSE06's valence-band top lies 0.65 eV below r²SCAN's, and its conduction-band bottom 0.19 eV above r²SCAN's, whose gap is 1.54 eV with the supercell's settings. The chemical potentials are bounded by the crystal's competing phases, calculated in our DFT code with r²SCAN at 0 K. Any lower form of its own formula is ignored.", "p-type limit: −0.22 eV, counted from the valence-band top into the gap, and so inside the band. Only with the Fermi level there would interstitial Cu (+) cost nothing. By HSE06's edges that is too near the edge to tell whether p-type doping is hindered. This is in the growth that favours p-type doping most, with chemical potentials, counted from the elements at 0 K, of −4.36 eV for Sr, −0.24 eV for Cu, −0.45 eV for Ge and −0.57 eV for S, in equilibrium with solid SrS from the Materials Project, solid Sr₂GeS₄ from the Materials Project and solid Cu₃GeS₄ from Alexandria. The limit depends on how stable solid Cu₃GeS₄ really is, for which only a predicted structure was used.", "In that growth, with the Fermi level at the valence-band top, the formation energies, in the order in which the donors would pin it, are 0.22 eV for interstitial Cu (+), 0.96 eV for Ge on Cu (3+), 1.44 eV for interstitial Ge (2+), 1.44 eV for interstitial Sr (2+), 1.05 eV for Ge on Cu (+), 1.11 eV for Sr on Cu (+), 2.60 eV for S on Ge (2+), 2.71 eV for Sr on S (2+), 1.58 eV for Cu on S (+), 1.92 eV for S on Cu (+), 2.19 eV for interstitial Ge (+, spin 1/2), 2.81 eV for S on Ge (+, spin 1/2) and 3.13 eV for interstitial Sr (+, spin 1/2). Interstitial Cu (+) has 4 S at 2.28 to 2.72 Å and 2 Cu at 2.42 Å.", "n-type limit: 1.13 eV, counted from the conduction-band bottom into the gap. With the Fermi level there, the Cu vacancy (−) costs nothing. This is in the growth that favours n-type doping most, with chemical potentials, counted from the elements at 0 K, of −4.13 eV for Sr, 0.00 eV for Cu, −0.21 eV for Ge and −0.80 eV for S, in equilibrium with elemental Cu, solid SrS from the Materials Project and solid Cu₃GeS₄ from Alexandria.", "In that growth, with the Fermi level at the conduction-band bottom, the formation energies, in the order in which the acceptors would pin it, are −1.13 eV for the Cu vacancy (−), −1.56 eV for the Sr vacancy (2−), −1.22 eV for Cu on Ge (2−, spin 1/2), −1.55 eV for Cu on Ge (3−), −0.48 eV for interstitial S (2−), −0.86 eV for S on Sr (4−), −0.57 eV for S on Sr (3−, spin 1/2), −0.24 eV for the Ge vacancy (4−), −0.04 eV for the Ge vacancy (3−, spin 1/2), 0.10 eV for Cu on Sr (−), 0.24 eV for S on Sr (2−), 0.77 eV for the S vacancy (3−, spin 1/2), 0.28 eV for interstitial S (−, spin 1/2), 0.66 eV for the S vacancy (2−), 1.40 eV for Cu on S (3−), 0.59 eV for the Sr vacancy (−, spin 1/2), 1.25 eV for Ge on S (2−), 2.74 eV for Sr on S (4−), 1.75 eV for Cu on S (2−, spin 1/2), 3.09 eV for Sr on S (3−, spin 1/2), 1.50 eV for Ge on S (−, spin 1/2), 1.66 eV for S on Sr (−, spin 1/2), 3.66 eV for Sr on S (2−), 2.11 eV for Cu on S (−) and 4.64 eV for Sr on S (−, spin 1/2). Where a defect costs more at a greater charge, by these energies it never takes that charge with the Fermi level in the gap. For a lower form of Sr on S (2−) and a lower form of Sr on S (4−) there is only a rough estimate from PBEsol, by which each would pin the Fermi level later. Around the Cu vacancy (−), its 4 nearest S (at first 2.29 to 2.34 Å away) move by under 0.05 Å on average.", "The S vacancy (2+), the S vacancy (+), interstitial Ge (4+), interstitial Ge (3+), S on Sr (2+), S on Sr (+), S on Cu (3+), S on Cu (2+), Sr on S (4+), Sr on S (3+), Cu on S (3+), Cu on S (2+), Ge on Sr (2+), Ge on Sr (+) and Ge on Cu (2+) are left out, since each doesn't hold that charge here, and takes electrons from the valence band or from distant atoms. The S vacancy (−) is left out, since it doesn't hold that charge here, and gives electrons to the conduction band or to distant atoms. Whether a defect holds a charge was tested only in PBEsol or r²SCAN, so a state that is left out might be held with the Fermi level between r²SCAN's band edge and HSE06's. The p-type limit lies beyond r²SCAN's own band edge, so such a state could pin the Fermi level sooner. A hole or an electron in a wide orbital that is made of a band's own states is taken to move with that band's edge from r²SCAN to HSE06. The formation energies above include that change, which is 0.65 eV for the Sr vacancy (−, spin 1/2).", "The remaining notes are on the crystal's structure and ground state.", "The crystal's relaxation began in space group P3_2 with 24 atoms in the primitive cell, and ended within 0.03 Å of the higher symmetry of space group P3_221.", "An estimate puts this formula's other structure higher. It rests on a stored DFT result in ABINIT's r²SCAN, shifted by a fit to the scale of our DFT code's r²SCAN. Only the shift depends on a structure that a learned potential relaxed."]}, "run_times": {"this_property": ["Our DFT code, r²SCAN single point, 2 runs (24 atoms): 23 s (72 k-points) and 28 s (32 k-points) on 4 vCPUs.", "Our DFT code, HSE06 single point with band energies (24 atoms, 32 k-points, bands at 4 k-points): 4.4 min on 16 vCPUs (AMD EPYC).", "Our DFT code, r²SCAN single point with band energies (24 atoms, 50 k-points, bands at 4 k-points): 16 s on 16 vCPUs (AMD EPYC).", "Our DFT code, r²SCAN DFPT Γ-point phonons, permittivity and Born charges with their ground state (24 atoms, 36 k-points, further k-points of its own for the field's response): 4.0 min on 16 vCPUs (Intel Xeon).", "pydefect, finite-size charge corrections, 155 runs: 2 to 4 s each on 4 vCPUs, summing to 5.5 min.", "Its runs, timed or not, include those on the perfect crystal, and any on an element, but not those behind its hull of competing phases."]}}